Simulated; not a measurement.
{"what": "Decomposition of SiI2 in the gas", "formula": "SiI2", "about": "The first step by which one uncharged molecule falls into two, in the gas, which competes with atomic layer deposition. Routes of several steps, chains of radicals, reactions between molecules and those on surfaces weren't searched, and any of them can be far faster. The molecule is a precursor, a co-reactant or a possible by-product of a cycle that deposits a conductor, and may never have been made. Formulas show which atoms are joined, and no multiple bonds.", "method": {"program": "The DFT code, in Gaussian basis sets, with all electrons and scalar relativity (X2C), but for the values that are marked as in plane waves.", "search": "The learned potential OrbMol-v2 searched each species' shapes, conformers and spins. It also ranked the breaking of every bond outside a ring, and the usual eliminations, in which an atom or group moves through a ring of up to six to another that then leaves. It sought the saddles of up to six with low products. DFT followed the loss of each ligand from a metal, and what the potential found likeliest of the rest. Retro-ene steps, those that break two bonds of a ring, and most within one alkyl group weren't searched.", "structures": "The lowest few forms of each low spin, and the saddles, were relaxed in PBE0-D3(BJ), which also gave the harmonic vibrations. That used x2c-TZVPPall on C and H, and the energies' basis on other atoms.", "energies": "Single points on those structures, each with a search for lower electronic states, in x2c-TZVPPall (quadruple zeta from K on) with added diffuse functions, and with no counterpoise correction. Open shells are unrestricted, and so is a singlet where that lowers it. Each species has the spin that is lowest in ωB97M-V, which is the main method, and a saddle has the molecule's. ωB97M(2) is a double hybrid, which can fail badly for a partly filled d shell.", "CCSD(T)": "On restricted Hartree–Fock orbitals, in x2c-TZVPPall, plus MP2's change on going to x2c-QZVPPall with added diffuse functions. Hf to Hg instead have cc-pwCVTZ-PP and cc-pwCVQZ-PP, with core potentials. The valence is correlated, with any shells just under it. It isn't extrapolated to a complete basis.", "plane_waves": "Four functionals that are used on metals' surfaces are shown for comparison, and enter no rate. They are PAW single points on the same structures and spins, with 10 Å or more between periodic images, and cutoffs centred on 510 or 570 eV. RPBE has no dispersion, and optB88-vdW is close kin to rev-vdW-DF2, so their agreement shows little.", "thermal_terms": "An ideal gas of rigid rotors with unscaled harmonic vibrations, in one conformer. The entropy of modes under about 100 cm⁻¹ is damped by Grimme's formula. All the methods share these terms, and the spin–orbit shift.", "charges_and_bond_orders": "Intrinsic charges come from the DFT code's own form of intrinsic atomic orbitals, and bond orders are Wiberg–Mayer indices in similar orbitals.", "rates": "A channel with a saddle has transition-state theory's rate, with no tunnelling. One without is a rough ceiling, as no path was calculated: the equilibrium constant, times the rate at which its products would rejoin at every collision of hard spheres 5 Å across. That ceiling and kT/h cap every channel. A barrier to rejoining, a change of spin or the need to line up can make the real rate lower by powers of ten. Each is then slowed to 100 Pa of N2 by Lindemann and Hinshelwood's formula, with strong collisions and harmonic states. They're forward rates alone, and an error of 10 kJ/mol changes one 8-fold at 300 °C. The shared entropies' error can be tenfold too, and isn't in the spread."}, "check_against_measurements": "On 36 measured main-group bond enthalpies (nearly all to H, halogens or alkyls, and none of them to Ga or In), ωB97M-V is off by a mean of 10 kJ/mol (3.1%), and passes the marks that were set beforehand. Against 5 measured rates of silanes' and aluminium alkyls' eliminations at high pressure, the rates were off by a mean factor of 18.1 in ωB97M-V, 19.8 in PBE0-D3(BJ) and 86.0 in r²SCAN-D4. As free-energy barriers, in ωB97M-V, 8 differences between them of over 0.2 eV (0.68 on average) were 29% off, and 100% had the right sign. So ωB97M-V missed our pass mark (tenfold, with differences under 50% off and 85% right in sign). No transition metal's rate was checked, nor the slowing at low pressure.", "searched": {"starts_of_the_molecule": 14, "channels_ranked_by_the_learned_potential": 1, "saddles_sought": 0, "saddles_that_it_found": 0}, "channels": [{"reaction": "SiI2 → SiI + I", "how": "a covalent bond breaks", "products_less_the_molecule": {"enthalpy_at_298_K_kJ_per_mol": {"ωB97M-V": 265.2, "PBE0-D3(BJ)": 272.4, "r²SCAN-D4": 270.0, "ωB97M(2)": 273.3, "CCSD(T)": 266.1}, "agreement": "They agree on its sign, and span 8 kJ/mol, or 3% of ωB97M-V's.", "the_same_in_plane_waves": {"rev-vdW-DF2": 275.4, "r²SCAN+rVV10": 271.6, "optB88-vdW": 271.7, "RPBE": 252.8}, "spin–orbit_shift_within_those_kJ_per_mol (self-consistent two-component PBE0's)": -40.4, "PBE0-D3(BJ)_entropy_at_298_K_and_1_bar_J_per_mol_K": 114}, "ceiling_on_the_forward_rate_at_300_°C": {"log10_per_s_in_100_Pa_of_N2": {"ωB97M-V": -14.3, "PBE0-D3(BJ)": -14.9, "r²SCAN-D4": -14.7, "ωB97M(2)": -15.0, "CCSD(T)": -14.4}, "in_ωB97M-V": {"at_high_pressure": {"log10_per_s": -8.5, "Arrhenius_energy_kJ_per_mol": 266, "log10_of_the_prefactor_per_s": 15.7}, "log10_of_the_share_of_10_Pa_of_this_reactant_that_this_step_alone_would_split_at_equilibrium": -7.0}}}], "these_channels_together": {"conditions": "10 Pa of the vapour in 100 Pa of N2. In ωB97M-V at 300 °C the fastest is SiI2 → SiI + I, which has only a ceiling. It's for single molecules, with no oligomer counted.", "fastest_of_them_at_300_°C": "the same in every method", "log10_of_the_ceiling_on_the_forward_rate_per_s": {"100 °C": {"ωB97M-V": -26.9, "PBE0-D3(BJ)": -27.9, "r²SCAN-D4": -27.5, "ωB97M(2)": -28.0, "CCSD(T)": -27.0}, "200 °C": {"ωB97M-V": -19.2, "PBE0-D3(BJ)": -20.0, "r²SCAN-D4": -19.8, "ωB97M(2)": -20.1, "CCSD(T)": -19.3}, "300 °C": {"ωB97M-V": -14.3, "PBE0-D3(BJ)": -14.9, "r²SCAN-D4": -14.7, "ωB97M(2)": -15.0, "CCSD(T)": -14.4}, "400 °C": {"ωB97M-V": -10.9, "PBE0-D3(BJ)": -11.4, "r²SCAN-D4": -11.2, "ωB97M(2)": -11.5, "CCSD(T)": -10.9}}, "spread_across_methods_in_powers_of_ten": {"100 °C": 1.1, "200 °C": 0.9, "300 °C": 0.7, "400 °C": 0.6}, "°C_at_which_the_ceiling_on_the_forward_rate_reaches_0.01_per_s": {"ωB97M-V": "over 800", "PBE0-D3(BJ)": "over 800", "r²SCAN-D4": "over 800", "ωB97M(2)": "over 800", "CCSD(T)": "over 800"}, "°C_at_which_SiI2 → SiI + I_alone_would_split_1%_of_10_Pa_of_its_reactant_at_equilibrium": {"ωB97M-V": 700, "PBE0-D3(BJ)": 725, "r²SCAN-D4": 720, "ωB97M(2)": 730, "CCSD(T)": 705}}, "species": [{"species": "SiI2", "spin_in_ωB97M-V": "singlet", "in_PBE0-D3(BJ)": {"bond_lengths_Å": {"Si–I": [2.48]}, "dipole_moment_D": 0.64, "highest_filled_level_eV": -7.15, "orbital_gap_eV": 3.88, "zero_point_energy_kJ_per_mol": 4.7, "entropy_at_298_K_J_per_mol_K": 320, "atoms_Å": "I 0.000 0.000 0.000; Si 0.788 -1.321 -1.940; I 0.036 -3.612 -1.382"}}, {"species": "I", "spin_in_ωB97M-V": "doublet"}, {"species": "SiI", "spin_in_ωB97M-V": "doublet", "in_PBE0-D3(BJ)": {"bond_lengths_Å": {"Si–I": [2.44]}, "atoms_Å": "Si 0.000 0.000 0.000; I 1.638 1.784 -0.336"}}], "relaxed_again_in_plane_waves": {"method": "From the same search, relaxed in rev-vdW-DF2 with the spin held, and with vibrations by finite differences. Its entropy is harmonic, at 1 bar, with softer modes raised to 50 cm⁻¹.", "species": [{"species": "SiI2", "in_rev-vdW-DF2": {"spin": "singlet", "entropy_at_298_K_J_per_mol_K": 324, "wavenumbers_cm⁻¹_(imaginary_as_negative)": "81 321 327"}}]}, "run_times": ["search over shapes, conformers and spins, with the learned potential OrbMol-v2, 2 runs (2 to 3 atoms): 8 to 13 s each on 4 vCPUs (AMD EPYC).", "rev-vdW-DF2 relaxations and vibrations in plane waves, in the DFT code (3 atoms): 405 s on 8 vCPUs (AMD EPYC).", "single points in four functionals in plane waves, in the DFT code, 4 runs (1 to 3 atoms): 67 to 297 s each on 8 vCPUs (AMD EPYC).", "PBE0-D3(BJ) relaxations and vibrations, in the DFT code, 3 runs (1 to 3 atoms): 8 to 204 s each on 4 vCPUs (AMD EPYC).", "single points in four functionals, with PBE0's charges and bond orders, in the DFT code, 3 runs (1 to 3 atoms): 8 to 49 s each on 4 vCPUs (AMD EPYC).", "survey of the ways to fall apart, with the learned potential OrbMol-v2 (3 atoms): 15 s on 4 vCPUs (Intel Xeon).", "PBE0 single points without and with spin–orbit coupling, in the DFT code, 3 runs (1 to 3 atoms): 5 to 11 s each on 4 vCPUs (AMD EPYC).", "CCSD(T) in a triple-zeta basis, and MP2 in a quadruple-zeta one, in the DFT code (3 atoms): 9 s on 8 vCPUs (AMD EPYC).", "CCSD(T) in a triple-zeta basis, and MP2 in a quadruple-zeta one, in the DFT code, 2 runs (1 to 2 atoms): 5 to 12 s each on 4 vCPUs (AMD EPYC)."]}